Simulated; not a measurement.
{"material": "amorphous Ge₀.₆Mg₀.₄O₁.₆ on GaN", "family": "amorphous insulators on GaN and silicon carbide", "design": {"channel": "GaN", "host": "Ge", "guest": "Mg", "share": 0.4, "nitrogen": 0}, "what": "band alignment of amorphous Ge₀.₆Mg₀.₄O₁.₆ on GaN(0001)", "method": "The line-up is the mean of 10 stacks in r²SCAN, and the insulator's edges are the median of 6 vibrating cells in dielectric-dependent PBE0. All were quenched with the learned potential PET-MAD. The channel's edges are HSE06's, with spin–orbit coupling. The code is our DFT code, but for the channel's lattice and spin–orbit shift and the permittivity, which are VASP's. The interfaces are abrupt, with no interlayer. A stack has a gap if r²SCAN gives it over 0.3 eV at its one k-point. The others are averaged in, and the barriers are unsound if they are the majority. The optical permittivity is from r²SCAN in VASP.", "check_against_measurements": {"summary": "Barriers for holes were compared with 18 photoemission values from three groups, mostly of simple oxides on GaN. A change of insulator within one group's values was 0.63 eV off, against 1.03 eV for predicting no change, but among the metal oxides alone it was hardly better than predicting no change. Barriers for electrons failed the same check (1.6 eV off, no better than no change), and oxynitrides, the interface's own dipole and the other properties are unchecked.", "properties": {"barrier for holes": {"bar": "missed, with an error in a change of 0.63 eV, where 0.5 was allowed and predicting no change gives 1.03", "least_change_taken_as_resolved": "0.65 eV"}}, "failed": {"barrier for electrons": "an error in a change of 1.63 eV, against a bar of 0.50 and 1.60 for predicting no change"}}, "caveats": ["The hybrid's gaps of these glasses can miss those of real films by about 2 eV either way. Silica's is 9.9 eV against a measured 8.9 (Afanas'ev and Stesmans, 2000), and MgO's barriers on GaN are 2.3 eV for holes and 0.1 for electrons, against a measured 1.2 and 2.8 (Supardan and colleagues, 2019)."], "caution": "Some of these results are doubtful; see the notes after them.", "percent_of_stacks_with_a_gap": 100.0, "channel_gap_ev": 3.154, "values": {"electron_barrier_ev": 1.127, "hole_barrier_ev": 1.82, "insulator_gap_ev": 6.102, "density_g_cm3": 3.734, "optical_permittivity": 2.786}, "standard_errors_of_sampling": {"electron_barrier_ev": 0.148, "hole_barrier_ev": 0.162, "insulator_gap_ev": 0.093, "density_g_cm3": 0.048, "optical_permittivity": 0.022}, "definitions": "The barrier for holes is the channel's valence edge less the insulator's, and that for electrons is the insulator's conduction edge less the channel's. By our own rule, the glass's valence edge passes over one filled level for every 20 anions, which in oxides usually puts it 0.2 to 0.7 eV under the highest, and with nitrogen can put it further. Its conduction edge passes over up to as many empty levels that are spread over fewer than ten atoms.", "notes_on_the_results": {"known_limit": "Against 12 measured cases on GaN and SiC, ten of this method's conduction edges were within about 0.8 eV, as often high as low. MgO's was about 3 eV too low, and that of an oxide of Al and Ti 1.5 eV too high. So a change in the barrier for electrons between insulators was no better than predicting none. "}, "run_times": ["r²SCAN and HSE06 on the channel's crystal in our DFT code (4 atoms): 11 s on 16 vCPUs (Intel Xeon).", "melt, quench and vibrations of the glass with PET-MAD, 6 runs (117 atoms): 1,031 to 1,097 s each on 4 vCPUs (Intel Xeon).", "r²SCAN relaxation of the glass in our DFT code, 6 runs (117 atoms): 153 to 381 s each on 16 vCPUs (AMD EPYC, Intel Xeon).", "levels of the glass in our DFT code, once with HSE06 and twice with dielectric-dependent PBE0, 6 runs (117 atoms): 289 to 491 s each on 16 vCPUs (AMD EPYC).", "melt and quench of the insulator on the channel with PET-MAD, 10 runs (302 atoms): 1,210 to 2,811 s each on 16 vCPUs (AMD EPYC).", "r²SCAN relaxation of the stack in our DFT code, 10 runs (392 atoms): 308 to 694 s each on 16 vCPUs (AMD EPYC, Intel Xeon)."]}